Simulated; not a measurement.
{"material": "amorphous C₅₁Si₄₀N₉ at 2.881 g/cm³", "family": "covalent amorphous films", "design": {"base": "C", "second": "N", "second_percent": 9, "third": "Si", "third_percent": 40, "fourth": null, "fourth_percent": 0, "packing": 105}, "nominal_atomic_percent": {"C": 51.0, "N": 9.0, "Si": 40.0}, "method": "One cell of this glass, which learned potentials quenched from the melt and DFT then relaxed. One cell's values scatter about the glass's. Springs hindered gas molecules from forming while it was hot, and where there is Si they also hinder any O from bonding to C or H. The density is an input. So fast a quench leaves far more dangling bonds than a real film has, and the composition may really crystallise or unmix. VASP then calculated the cells in r²SCAN+rVV10 at one k-point, without spin. A cell counts as relaxed if no force is over 0.15 eV/Å. A learned potential proposes how the ions follow a strain or a field, and directions in which it slides are pinned. That can leave one cell's modulus a fifth too high. The moduli are Voigt's averages, an upper bound. Neighbours are counted within 0.4 Å of the sum of their covalent radii but not across four-membered rings, and their means are over the atoms other than hydrogen. The mean bond length averages each kind of bond's median, and leaves out bonds to hydrogen. The formation energy is from the elements' crystals and molecules, whose runs had their own cutoff and k-meshes, with no correction. The electrons' responses are plain r²SCAN's. The spectrum is of independent electrons on a finer mesh, with the empty bands raised by HSE06's shift. The index is at 633 nm, from ε∞ in a finite field, with that spectrum's dispersion. A defect's absorption can pull a cell's index below √ε∞.", "check_against_measurements": {"summary": "Against measurements on deposited films, at their measured densities, this method's mean error, and its root-mean-square error in a change, were: Young's modulus 15% high and 31% (9 cases, and 4 with no value); index 31% high and 76% (10 cases, and 7 with no value); dielectric constant κ 4% low and 23% (13 cases, and 1 with no value). Over amorphous materials of all sorts, they were 1% high and 2% for 50 bond lengths, and 1% high and 13% for 53 coordination numbers. The index did no better than predicting no change. No formation energy or thermal conductivity was compared.", "properties": {"Young's modulus": {"bar": "missed, with an error in a change of 31%, against a bar of 22% and 143% for predicting no change", "least_change_taken_as_resolved": "37%"}, "dielectric constant κ": {"bar": "missed, with an error in a change of 23%, against a bar of 15% and 40% for predicting no change", "least_change_taken_as_resolved": "27%"}, "mean bond length": {"bar": "missed, with an error in a change of 2.7% among films, against a bar of 2% and 22% for predicting no change", "least_change_taken_as_resolved": "4%"}, "mean coordination number": {"bar": "missed, with an error in a change of 13% (15% among films), against a bar of 10% and 69% for predicting no change", "least_change_taken_as_resolved": "17%"}}, "failed": {"refractive index": "an error in a change of 76%, against a bar of 3.5% and 18% for predicting no change"}}, "atoms_in_the_cell": {"C": 52, "N": 10, "Si": 41}, "density_g_per_cm3": 2.881, "youngs_modulus_gpa": 296.028, "mean_coordination": 3.709, "mean_bond_length_angstrom": 1.808, "formation_energy_ev_per_atom": 0.074, "pressure_gpa": 0.401, "bulk_modulus_gpa": 170.239, "shear_modulus_gpa": 122.307, "failures": [], "structure_from_the_learned_potential": {"cubic_cell_side_angstrom": 10.337, "positions_angstrom": {"C": [[1.524, 10.232, 0.595], [3.968, 6.487, 6.077], [6.475, 0.853, 5.846], [2.807, 7.358, 3.748], [7.691, 6.291, 5.668], [3.099, 2.697, 6.694], [7.101, 5.398, 6.531], [9.194, 3.709, 8.296], [3.625, 10.191, 5.633], [1.503, 2.553, 9.265], [1.435, 8.208, 5.692], [1.624, 1.935, 4.13], [3.898, 7.429, 2.713], [8.109, 5.634, 1.562], [9.528, 6.455, 7.924], [7.026, 1.831, 3.034], [4.167, 0.482, 2.308], [4.384, 1.569, 1.354], [8.76, 9.197, 6.545], [0.207, 1.507, 6.623], [0.339, 6.976, 2.293], [0.059, 1.916, 1.477], [5.624, 4.776, 6.762], [9.824, 6.628, 3.484], [9.203, 0.72, 4.191], [8.718, 7.588, 3.718], [7.092, 10.055, 8.79], [1.953, 4.829, 3.328], [1.862, 9.761, 1.95], [4.55, 6.512, 8.46], [6.44, 8.22, 4.66], [0.65, 7.163, 5.98], [9.467, 0.786, 9.239], [5.288, 0.011, 3.133], [3.921, 6.856, 1.465], [4.509, 2.749, 4.082], [3.055, 5.863, 0.728], [5.587, 6.445, 9.389], [4.704, 5.978, 7.126], [6.739, 0.418, 2.753], [0.969, 9.285, 4.774], [3.545, 5.499, 5.133], [0.301, 4.223, 5.802], [3.19, 2.626, 1.41], [1.834, 5.078, 8.306], [0.212, 4.765, 0.6], [2.724, 5.871, 4.085], [6.547, 10.22, 10.025], [2.937, 10.223, 2.685], [6.648, 5.333, 9.323], [7.369, 7.054, 4.414], [6.383, 8.154, 1.682]], "N": [[2.06, 0.024, 8.2], [6.781, 2.468, 8.424], [5.549, 4.147, 1.431], [9.597, 3.58, 3.244], [8.046, 3.144, 0.482], [8.94, 9.656, 1.518], [4.261, 3.716, 9.252], [4.639, 0.832, 8.318], [4.053, 9.113, 10.097], [1.599, 7.781, 9.284]], "Si": [[9.328, 3.028, 6.495], [1.696, 1.863, 0.623], [5.777, 3.909, 8.435], [0.699, 5.63, 6.978], [0.483, 4.107, 9.251], [10.004, 10.324, 5.633], [1.298, 8.352, 3.051], [8.139, 5.288, 8.121], [7.233, 9.718, 1.27], [2.366, 9.3, 9.584], [7.812, 1.866, 4.758], [3.322, 0.761, 7.237], [3.269, 8.154, 5.517], [7.356, 6.832, 2.539], [6.239, 1.001, 7.705], [5.119, 7.713, 0.384], [5.571, 2.732, 2.462], [10.0, 0.344, 0.644], [5.354, 8.503, 3.2], [10.105, 7.632, 9.225], [7.047, 4.576, 0.636], [1.433, 2.678, 5.812], [4.787, 0.377, 10.019], [4.332, 3.853, 5.582], [1.5, 5.539, 1.675], [8.819, 9.542, 8.437], [7.096, 9.454, 5.738], [2.293, 0.206, 4.397], [8.326, 2.42, 9.265], [2.702, 6.426, 9.223], [9.156, 7.341, 6.35], [2.813, 3.485, 8.336], [10.302, 1.944, 3.292], [4.022, 4.147, 0.587], [9.587, 6.404, 0.834], [2.795, 3.057, 3.245], [4.948, 0.918, 4.76], [9.441, 3.532, 1.482], [8.565, 9.576, 3.256], [0.725, 1.177, 8.337], [0.084, 4.848, 4.076]]}}, "structure_relaxed_by_dft": {"cubic_cell_side_angstrom": 10.337, "positions_angstrom": {"C": [[1.545, 10.249, 0.586], [3.982, 6.484, 6.077], [6.476, 0.852, 5.876], [2.822, 7.367, 3.749], [7.67, 6.278, 5.666], [3.1, 2.688, 6.692], [7.074, 5.383, 6.525], [9.205, 3.706, 8.299], [3.65, 10.2, 5.624], [1.5, 2.555, 9.259], [1.458, 8.204, 5.695], [1.622, 1.945, 4.139], [3.89, 7.436, 2.708], [8.129, 5.63, 1.595], [9.521, 6.448, 7.917], [6.929, 1.798, 3.143], [4.192, 0.485, 2.306], [4.384, 1.566, 1.333], [8.774, 9.183, 6.53], [0.194, 1.507, 6.615], [0.327, 7.006, 2.312], [0.057, 1.918, 1.471], [5.616, 4.739, 6.764], [9.73, 6.642, 3.418], [9.183, 0.725, 4.19], [8.674, 7.617, 3.724], [7.094, 9.983, 8.737], [1.938, 4.837, 3.344], [1.87, 9.814, 1.96], [4.584, 6.536, 8.455], [6.399, 8.221, 4.706], [0.66, 7.17, 5.992], [9.454, 0.792, 9.232], [5.328, 0.021, 3.084], [3.921, 6.854, 1.471], [4.484, 2.769, 4.073], [3.054, 5.862, 0.727], [5.603, 6.451, 9.395], [4.708, 5.977, 7.129], [6.774, 0.373, 2.667], [0.974, 9.288, 4.777], [3.574, 5.491, 5.111], [0.302, 4.236, 5.82], [3.184, 2.633, 1.411], [1.848, 5.081, 8.313], [0.207, 4.777, 0.605], [2.751, 5.868, 4.081], [6.544, 10.145, 9.96], [2.944, 10.252, 2.712], [6.664, 5.321, 9.334], [7.342, 7.062, 4.425], [6.386, 8.151, 1.683]], "N": [[2.055, 0.027, 8.183], [6.795, 2.449, 8.444], [5.544, 4.151, 1.439], [9.598, 3.57, 3.251], [8.049, 3.138, 0.5], [8.954, 9.633, 1.497], [4.261, 3.703, 9.252], [4.637, 0.82, 8.311], [4.047, 9.11, 10.109], [1.596, 7.776, 9.281]], "Si": [[9.345, 3.037, 6.521], [1.695, 1.866, 0.613], [5.786, 3.889, 8.445], [0.71, 5.645, 6.994], [0.497, 4.116, 9.255], [10.012, 10.318, 5.617], [1.31, 8.403, 3.074], [8.138, 5.273, 8.123], [7.243, 9.704, 1.203], [2.358, 9.302, 9.576], [7.793, 1.849, 4.809], [3.327, 0.766, 7.221], [3.294, 8.16, 5.531], [7.324, 6.828, 2.549], [6.242, 0.984, 7.722], [5.114, 7.716, 0.383], [5.548, 2.741, 2.477], [10.004, 0.34, 0.633], [5.344, 8.506, 3.199], [10.126, 7.614, 9.221], [7.048, 4.57, 0.651], [1.432, 2.68, 5.813], [4.787, 0.379, 10.007], [4.312, 3.832, 5.596], [1.498, 5.551, 1.688], [8.85, 9.527, 8.427], [7.101, 9.458, 5.762], [2.298, 0.221, 4.416], [8.34, 2.42, 9.276], [2.724, 6.428, 9.221], [9.156, 7.331, 6.337], [2.812, 3.48, 8.33], [10.306, 1.929, 3.291], [4.012, 4.154, 0.585], [9.593, 6.418, 0.833], [2.784, 3.069, 3.252], [4.986, 0.96, 4.733], [9.448, 3.536, 1.487], [8.498, 9.627, 3.23], [0.719, 1.183, 8.332], [0.087, 4.832, 4.084]]}}, "run_times": ["melt and quenches on learned NEPs in LAMMPS, and an anneal on PET-MAD-S 1.6, 6 runs (97 to 103 atoms): 2,585 to 5,963 s each on 4 vCPUs (AMD EPYC, Intel Xeon).", "r²SCAN+rVV10 relaxation in VASP, 6 runs (97 to 103 atoms): 275 to 512 s each on 16 vCPUs (AMD EPYC).", "r²SCAN response to a field in VASP, with no result, 2 runs: 47 to 49 s each on 16 vCPUs (AMD EPYC).", "r²SCAN+rVV10 elastic constants in VASP, 6 runs (97 to 103 atoms): 578 to 1,117 s each on 16 vCPUs (AMD EPYC).", "HSE06 levels in VASP, 4 runs (97 to 103 atoms): 46 to 125 s each on 16 vCPUs (AMD EPYC, Intel Xeon).", "r²SCAN optical spectrum in VASP, 4 runs (97 to 103 atoms): 262 to 653 s each on 16 vCPUs (AMD EPYC, Intel Xeon).", "r²SCAN response to a field in VASP, 2 runs (97 to 103 atoms): 964 to 1,811 s each on 16 vCPUs (AMD EPYC).", "r²SCAN+rVV10 force constants in VASP, with no result: 394 s on 16 vCPUs (AMD EPYC).", "r²SCAN+rVV10 force constants in VASP (103 atoms): 861 s on 16 vCPUs (Intel Xeon)."]}